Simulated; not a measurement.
{"property": "hyperfine couplings of a paramagnetic defect, as ESR and ENDOR would see them", "host": "β-Si₃N₄", "formula": "Si3N4", "defect": "Cr on a site of Si", "symbol": "Cr_Si", "charge": -2, "spin_S": "2", "method": "Every coupling is calculated by DFT, and not measured, in the plane-wave PAW program VASP 6.6.1 (a patched build), with the tensors as in Szász, Hornos, Marsman and Gali (Phys. Rev. B 88, 075202). Each is under its method's name: the screened hybrid HSE06; DD-PBE0, an unscreened hybrid with a share of 1/ε∞ = 0.248 of exact exchange (with ε∞ from r²SCAN in our DFT code); the meta-GGA r²SCAN; or the GGA PBEsol. With less exact exchange a trapped carrier tends to spread further. The cell has 168 sites, on r²SCAN's lattice from our DFT code, with the Γ point alone, a cutoff of 400 eV and the PAW files Cr_pv, N and Si_GW. The starting structure and the spin came from an earlier search over sites, shapes and spins, in r²SCAN and HSE06 in our DFT code. HSE06 relaxed it at that spin, aiming at forces under 0.05 eV/Å. Each method was then made self-consistent at that one structure and spin, from HSE06's orbitals. The contact term includes VASP's perturbative term for the core's polarisation at Cr and N, which VASP finds with a GGA's potential in every method. It leaves out the frozen core's polarisation at Si. No zero-field splitting is given, since this method can't give one for spins on heavier atoms or on separate anions. The calculation is scalar-relativistic, with no spin–orbit coupling, and so has no g shift and no orbital term. It has no vibrations either. Nuclear spins, moments and abundances are from EasySpin's table, after Stone (IAEA INDC(NDS)-0658 and 0650).", "lab_check": "For transition-metal guests' own nuclei, the method missed its check against 28 measured couplings: HSE06's median error in a coupling's size was 39%, with 8 within 30%. DD-PBE0's was 39%, r²SCAN's 51% and PBEsol's 48%. Even the 16 d³ and d⁵ ions of V to Fe, which have little orbital moment, were all too small in size in HSE06, by 30 to 57%. The 5 d⁷ and d⁸ ions of Co, Ni and Cu, whose orbital term is left out, were all too large, by 15 to 216%. For nuclei other than transition-metal guests' own, the method passed its check against 73 measured couplings of 45 centres: HSE06's median error in a coupling's size was 7%, with 65 within 30%. DD-PBE0's was 7%, r²SCAN's 10% and PBEsol's 19%. HSE06's median error in 16 measured quadrupole couplings' sizes was 8%, and 58 of 71 centres had the point group of their source's model. Signs weren't checked, and many of the measured values were read from abstracts or from others' tables. Another 8 measured centres have no finished calculation.", "known_error": "In tests in HSE06 on a few centres, the largest coupling of the atom with the most spin changed by up to 7% in a cell twice as large (5 centres, in SiC, AlN, Si₃N₄ and HfO₂), by up to 3% with a higher cutoff and finer grids (9 centres), and by under 1% when relaxed further (10). In the first two of those tests, weaker couplings changed by up to 11% and 6%. All of those were at the Γ point. For five more centres in smaller cells of InGaZnO₄, In₂O₃ and ZnO, three of them at a mean-value point, the higher cutoff and finer grids changed none by over 4%. In narrower gaps the spin reaches further, and the errors are larger: for Se⁺ in Si, in PBEsol, 512 sites on a mesh changed the nearest Si's coupling by about 20%, and a weaker one by over a factor of two. Each PAW file was tested on a few small radicals or free ions, against all-electron X2C in PySCF in the same functional, with the coupling's operator by our own code. Each isotope below has VASP's error in a for the worst test with s-like spin, and for the worst with pure p or d spin, whose a comes from polarisation alone, where there was such a test. Those errors are percentages of the all-electron HSE06 value, and a positive one lies on the side away from zero. With p or d spin, much of r²SCAN's and PBEsol's difference from HSE06 in a is this error in the core's treatment, so b and the atoms' spins compare the functionals more fairly. The field gradients weren't tested in that way. Quadrupole couplings of B, Zn, Ga, Ge and In may be somewhat off. Searching 47 defects again, with three times the random moves, found a state that was over 0.1 eV lower at 5 of their 154 stable charges (3%), all in oxides.", "definitions": "Couplings are for H = S·A·I, with the state's whole spin S, and include the sign of the isotope's magnetic moment. The isotropic part a is the contact term. The axial part b is half of the dipolar principal value of largest size, so an axial tensor has a + 2b along its axis and a − b across it. At g = 2, 28.0 MHz splits a line by 1 mT. Vzz is the electric field gradient's principal value of largest size, and η is |Vxx − Vyy|/|Vzz|. In the methods other than HSE06, b and Vzz are from the principal values whose axes lie nearest to HSE06's. An atom's spin is the net spin, in electrons, of all the space that is nearer to it than to any other atom, so a vacancy's is shared among its neighbours. The parts by angular momentum are those within its PAW sphere, which misses much of a diffuse orbital and can take in some of a neighbour's. Places are in Å from the defect's middle. They and the axes are in the Cartesian frame of the primitive cell below. A small v is a vacancy.", "notes": ["Spin lies in the d shell of Cr. Except in high-spin d⁵ and octahedral d³, the missing orbital term can change its couplings by up to a factor of three, or even their sign."], "structure_in_HSE06": {"in_words": "One Cr lies on a 4-fold site of Si, with 4 N at 1.94 to 2.00 Å.", "atoms_as_element_x_y_z_spin": ["Cr 0.00 0.00 0.00 3.50", "N 1.51 -1.21 0.00 0.04", "N -1.54 -1.21 0.00 0.06", "N 0.01 1.06 -1.69 0.06", "N 0.01 1.06 1.69 0.06"]}, "spin_on_all_atoms_by_element": {"HSE06": {"Cr": 3.5, "N": 0.33, "Si": 0.17}, "DD-PBE0": {"Cr": 3.5, "N": 0.33, "Si": 0.17}, "r²SCAN": {"Cr": 3.42, "N": 0.37, "Si": 0.21}, "PBEsol": {"Cr": 3.3, "N": 0.44, "Si": 0.26}}, "isotopes": {"⁵³Cr": {"I": "3/2", "γ/2π_MHz/T": -2.411, "Q_barn": -0.15, "natural_abundance_percent": 9.501, "tests_on_radicals": {"with pure d spin": {"all_electron_a_in_HSE06_MHz": 62.9, "VASP's_error_percent": {"HSE06": 1, "r²SCAN": 27, "PBEsol": 7}}}}, "²⁹Si": {"I": "1/2", "γ/2π_MHz/T": -8.465, "natural_abundance_percent": 4.6832, "tests_on_radicals": {"with s-like spin": {"all_electron_a_in_HSE06_MHz": -416, "VASP's_error_percent": {"HSE06": 1, "r²SCAN": -5, "PBEsol": 2}}, "with pure p spin": {"all_electron_a_in_HSE06_MHz": -145, "VASP's_error_percent": {"HSE06": 3, "r²SCAN": -15, "PBEsol": 8}}, "VASP's_error_in_b_in_HSE06_percent": -1}}, "¹⁴N": {"I": "1", "γ/2π_MHz/T": 3.078, "Q_barn": 0.02044, "natural_abundance_percent": 99.632, "tests_on_radicals": {"with s-like spin": {"all_electron_a_in_HSE06_MHz": 127, "VASP's_error_percent": {"HSE06": 2, "r²SCAN": 13, "PBEsol": 5}}, "with pure p spin": {"all_electron_a_in_HSE06_MHz": 26.2, "VASP's_error_percent": {"HSE06": 6, "r²SCAN": 67, "PBEsol": 22}}, "VASP's_error_in_b_in_HSE06_percent": 3}}}, "about_the_shells": "No symmetry was imposed on the runs. The approximate point group has those of the crystal's operations that keep the nearby atoms within 0.07 Å (0.2 Å in a flexible network, if its bonds match), and the main spins and their couplings within 15%, in HSE06 or on a mesh if one was run. Spins and tensors are averaged over it, since the supercell and its k-point often have less symmetry than the defect. Where they split like nuclei by more than that, the group found is too low. A shell is the nuclei of one element that lie about as far from the defect's middle and whose principal values match within about 5% of the largest, by symmetry or by chance. Its values are their mean, and its place, neighbours and axis are those of one of them. Only the defect's own atoms, those with the most spin and the most strongly coupled are given, and none that lies nearly as close to the defect's image in the next cell. The values are for one frozen structure, whose spin can be gathered on fewer atoms than ESR finds. A real centre that hops or tunnels between like distortions shows their average, and one on another of the host's sites may differ.", "approximate_point_group": "Cs", "shells": [{"nucleus": "⁵³Cr", "count": 1, "role": "the defect's own and the one with the most spin in HSE06", "place_Å": "0.00 0.00 0.00", "neighbours": "4 N at 1.94 to 2.00 Å", "spin_on_each_atom": {"HSE06": 3.498, "DD-PBE0": 3.495, "r²SCAN": 3.421, "PBEsol": 3.3}, "spin_in_its_sphere_in_HSE06": {"s": 0.029, "p": 0.067, "d": 3.337}, "isotropic_a_MHz": {"HSE06": 22.9, "DD-PBE0": 23.1, "r²SCAN": 17.9, "PBEsol": 19.4}, "core's_part_of_a_in_HSE06_MHz": 47.6, "axial_b_MHz": {"HSE06": 5.19, "DD-PBE0": 5.19, "r²SCAN": 5.25, "PBEsol": 4.51}, "principal_values_in_HSE06_MHz": [33.2, 22.7, 12.7], "quadrupole_coupling_eQVzz/h_MHz": {"HSE06": 37.5, "DD-PBE0": 37.5, "r²SCAN": 34.1, "PBEsol": 31.0}, "η_in_HSE06": 0.95}, {"nucleus": "²⁹Si", "count": 2, "place_Å": "-2.24 -1.59 -1.45", "from_the_nearest_atom_with_the_most_spin_Å": 3.11, "neighbours": "4 N at 1.66 to 1.75 Å", "spin_on_each_atom": {"HSE06": 0.015, "DD-PBE0": 0.015, "r²SCAN": 0.018, "PBEsol": 0.02}, "spin_in_its_sphere_in_HSE06": {"s": 0.004, "p": 0.004, "d": 0.004}, "isotropic_a_MHz": {"HSE06": -8.37, "DD-PBE0": -8.4, "r²SCAN": -10.1, "PBEsol": -11.1}, "axial_b_MHz": {"HSE06": -0.63, "DD-PBE0": -0.63, "r²SCAN": -0.62, "PBEsol": -0.62}, "principal_values_in_HSE06_MHz": [-9.62, -7.93, -7.55], "axis_of_b_in_HSE06": "0.68 0.47 0.56"}, {"nucleus": "²⁹Si", "count": 2, "place_Å": "2.97 -0.43 0.00", "from_the_nearest_atom_with_the_most_spin_Å": 3.01, "neighbours": "4 N at 1.66 to 1.75 Å", "spin_on_each_atom": {"HSE06": 0.011, "DD-PBE0": 0.011, "r²SCAN": 0.013, "PBEsol": 0.015}, "spin_in_its_sphere_in_HSE06": {"s": 0.003, "p": 0.004, "d": 0.002}, "isotropic_a_MHz": {"HSE06": -7.05, "DD-PBE0": -7.07, "r²SCAN": -8.35, "PBEsol": -9.09}, "axial_b_MHz": {"HSE06": -0.6, "DD-PBE0": -0.6, "r²SCAN": -0.58, "PBEsol": -0.54}, "principal_values_in_HSE06_MHz": [-8.26, -6.59, -6.3], "axis_of_b_in_HSE06": "1.00 0.03 0.00"}, {"nucleus": "²⁹Si", "count": 2, "place_Å": "-0.21 2.68 1.50", "from_the_nearest_atom_with_the_most_spin_Å": 3.08, "neighbours": "4 N at 1.64 to 1.76 Å", "spin_on_each_atom": {"HSE06": 0.019, "DD-PBE0": 0.019, "r²SCAN": 0.022, "PBEsol": 0.026}, "spin_in_its_sphere_in_HSE06": {"s": 0.003, "p": 0.005, "d": 0.005}, "isotropic_a_MHz": {"HSE06": -7.29, "DD-PBE0": -7.33, "r²SCAN": -8.63, "PBEsol": -9.71}, "axial_b_MHz": {"HSE06": -0.51, "DD-PBE0": -0.51, "r²SCAN": -0.47, "PBEsol": -0.45}, "principal_values_in_HSE06_MHz": [-8.31, -7.11, -6.46], "axis_of_b_in_HSE06": "-0.06 0.95 0.31"}, {"nucleus": "²⁹Si", "count": 2, "place_Å": "-0.03 -0.02 -2.93", "from_the_nearest_atom_with_the_most_spin_Å": 2.93, "neighbours": "4 N at 1.64 to 1.76 Å", "spin_on_each_atom": {"HSE06": 0.029, "DD-PBE0": 0.029, "r²SCAN": 0.033, "PBEsol": 0.039}, "spin_in_its_sphere_in_HSE06": {"s": 0.003, "p": 0.006, "d": 0.006}, "isotropic_a_MHz": {"HSE06": -6.14, "DD-PBE0": -6.16, "r²SCAN": -7.71, "PBEsol": -8.46}, "axial_b_MHz": {"HSE06": -0.49, "DD-PBE0": -0.49, "r²SCAN": -0.49, "PBEsol": -0.54}, "principal_values_in_HSE06_MHz": [-7.13, -6.08, -5.21]}, {"nucleus": "¹⁴N", "count": 1, "place_Å": "1.51 -1.21 0.00", "from_the_nearest_atom_with_the_most_spin_Å": 1.94, "neighbours": "2 Si at 1.65 to 1.66 Å and 1 Cr at 1.94 Å", "spin_on_each_atom": {"HSE06": 0.04, "DD-PBE0": 0.041, "r²SCAN": 0.039, "PBEsol": 0.048}, "spin_in_its_sphere_in_HSE06": {"s": -0.005, "p": -0.013}, "isotropic_a_MHz": {"HSE06": -3.49, "DD-PBE0": -3.44, "r²SCAN": -2.85, "PBEsol": -3.45}, "core's_part_of_a_in_HSE06_MHz": 0.13, "axial_b_MHz": {"HSE06": 0.15, "DD-PBE0": 0.15, "r²SCAN": 0.2, "PBEsol": 0.22}, "principal_values_in_HSE06_MHz": [-3.75, -3.52, -3.19], "axis_of_b_in_HSE06": "0.00 0.00 1.00", "quadrupole_coupling_eQVzz/h_MHz": {"HSE06": 1.39, "DD-PBE0": 1.4, "r²SCAN": 1.27, "PBEsol": 1.08}, "η_in_HSE06": 0.95}, {"nucleus": "¹⁴N", "count": 1, "place_Å": "-1.54 -1.21 0.00", "from_the_nearest_atom_with_the_most_spin_Å": 1.96, "neighbours": "2 Si at 1.66 Å and 1 Cr at 1.96 Å", "spin_on_each_atom": {"HSE06": 0.061, "DD-PBE0": 0.062, "r²SCAN": 0.067, "PBEsol": 0.077}, "spin_in_its_sphere_in_HSE06": {"s": -0.004, "p": -0.001}, "isotropic_a_MHz": {"HSE06": -3.14, "DD-PBE0": -3.09, "r²SCAN": -2.23, "PBEsol": -3.25}, "core's_part_of_a_in_HSE06_MHz": -0.12, "axial_b_MHz": {"HSE06": 0.4, "DD-PBE0": 0.4, "r²SCAN": 0.44, "PBEsol": 0.46}, "principal_values_in_HSE06_MHz": [-3.74, -3.33, -2.34], "axis_of_b_in_HSE06": "0.22 0.98 0.00", "quadrupole_coupling_eQVzz/h_MHz": {"HSE06": -1.42, "DD-PBE0": -1.42, "r²SCAN": -1.35, "PBEsol": -1.34}, "η_in_HSE06": 0.97}, {"nucleus": "¹⁴N", "count": 2, "place_Å": "0.01 1.06 1.69", "from_the_nearest_atom_with_the_most_spin_Å": 2.0, "neighbours": "2 Si at 1.64 Å and 1 Cr at 2.00 Å", "spin_on_each_atom": {"HSE06": 0.062, "DD-PBE0": 0.063, "r²SCAN": 0.07, "PBEsol": 0.08}, "spin_in_its_sphere_in_HSE06": {"s": -0.002}, "isotropic_a_MHz": {"HSE06": -1.27, "DD-PBE0": -1.25, "r²SCAN": -0.55, "PBEsol": -1.27}, "core's_part_of_a_in_HSE06_MHz": -0.09, "axial_b_MHz": {"HSE06": -0.26, "DD-PBE0": -0.26, "r²SCAN": -0.3, "PBEsol": -0.3}, "principal_values_in_HSE06_MHz": [-1.79, -1.23, -0.78], "quadrupole_coupling_eQVzz/h_MHz": {"HSE06": 1.17, "DD-PBE0": 1.18, "r²SCAN": 1.09, "PBEsol": 0.94}, "η_in_HSE06": 0.18}], "agreement_between_methods": {"about": "Each is against HSE06. The overlap is 1 − Σ|s − s′|/Σ(|s| + |s′|) over all atoms, and is 1 where their spins are the same. The counts and the mean are over the shells above that have a principal value of 5 MHz or more in HSE06, and the mean is of the changes' sizes, in the principal value whose axis lies nearest to that of HSE06's largest. DD-PBE0 has nearly HSE06's share of exact exchange in this host, so their agreement is little test.", "DD-PBE0": {"overlap_of_the_atoms'_spins": 1.0, "shells_with_the_same_sign_of_a": "5 of 5", "same_strongest_shell": true, "mean_change_in_the_largest_principal_value_percent": 0}, "r²SCAN": {"overlap_of_the_atoms'_spins": 0.98, "shells_with_the_same_sign_of_a": "5 of 5", "same_strongest_shell": true, "mean_change_in_the_largest_principal_value_percent": 17}, "PBEsol": {"overlap_of_the_atoms'_spins": 0.95, "shells_with_the_same_sign_of_a": "5 of 5", "same_strongest_shell": true, "mean_change_in_the_largest_principal_value_percent": 25}}, "host_crystal": {"space_group": "P6_3/m", "primitive_cell_Å": ["0.0000 0.0000 -2.9061", "3.8027 -6.5865 0.0000", "-7.6055 0.0000 0.0000"], "supercell_matrix": [[0, 2, 1], [0, 1, -1], [-4, -1, 0]], "nearest_image_Å": 13.2}, "run_times": ["a rough start in PBEsol or PBEsol+U, an HSE06 relaxation, and the couplings in HSE06 and then in the three other methods, in VASP (168 atoms): 3,098 s on 16 vCPUs (AMD EPYC)."]}